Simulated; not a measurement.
{"formula": "YCd4O(BO3)3", "space_group": "Cm", "property": "phonon spectrum", "method": {"name": "harmonic phonons by finite displacements in r²SCAN", "program": "Our DFT code for the forces and phonopy 4.13 for the interpolation, with our own scripts for the force constants and sums", "known_error": "In our tests of r²SCAN, 11 of 136 crystals with a measured structure had an imaginary mode, and in 7 crystals whose lowest mode was at 20i to 73i cm⁻¹, VASP's lay within 9 cm⁻¹ of it."}, "notes": ["The force constants are from frozen waves at 6 distinct wavevectors, on a superlattice that is at least 6 Å across.", "The LO–TO splitting is from Born charges and ε∞ found by perturbation theory in our DFT code with r²SCAN.", "The optical frequencies at Γ are without the shift of the longitudinal modes.", "The zone's boundary is listed only where a wave doubles the cell.", "A negative frequency is an imaginary one.", "Wavevectors q are in the reciprocal axes of the conventional cell. After ≡ comes the shortest equivalent one.", "The remaining notes are on the crystal's structure and ground state.", "The gap in r²SCAN is typically 20 to 30% too narrow, by our tests."], "caution": "Some of these results are doubtful; see the notes after them.", "structure": {"cell": {"a": 7.924, "b": 15.726, "c": 3.491, "beta": 99.99}, "sites": [["Y", "2a", 0.0006, 0, -0.0041], ["Cd", "4b", 0.1401, 0.3882, 0.3351], ["Cd", "4b", 0.2615, 0.184, 0.6337], ["B", "2a", 0.3693, 0, 0.7062], ["B", "4b", 0.4513, 0.3039, 0.0868], ["O", "2a", 0.195, 0, 0.5832], ["O", "2a", 0.8236, 0, 0.4231], ["O", "4b", 0.0879, 0.1417, 0.0681], ["O", "4b", 0.2901, 0.324, 0.8919], ["O", "4b", 0.4556, 0.0763, 0.7671], ["O", "4b", 0.476, 0.2323, 0.3129]], "relaxed_in": "r²SCAN", "starting_structure": "a measured one from the Crystallography Open Database"}, "values": {"has_imaginary_modes": true, "most_imaginary_frequency_cm-1": -22, "most_imaginary_at": "q = (1/2, 1/2, 1/2)", "highest_frequency_cm-1": 1351, "optical_frequencies_at_gamma_cm-1": [11, 67, 74, 83, 85, 100, 104, 123, 126, 129, 139, 175, 178, 192, 198, 208, 210, 217, 230, 236, 251, 256, 275, 275, 299, 304, 311, 314, 319, 344, 380, 381, 465, 578, 584, 591, 602, 615, 621, 716, 718, 725, 925, 930, 947, 1223, 1232, 1253, 1267, 1303, 1339], "highest_longitudinal_frequency_at_gamma_cm-1": 1351, "frequencies_at_zone_boundary_cm-1": {"q = (1/2, 1/2, 1/2)": [-22, 57, 82, 89, 91, 96, 107, 111, 112, 120, 132, 138, 150, 155, 169, 179, 194, 206, 213, 240, 248, 261, 270, 279, 281, 288, 294, 312, 312, 324, 330, 348, 358, 385, 429, 475, 580, 582, 585, 604, 606, 614, 735, 736, 760, 924, 924, 940, 1216, 1222, 1242, 1247, 1276, 1278], "q = (1/2, 1/2, 0)": [31, 53, 57, 61, 66, 67, 76, 94, 101, 111, 115, 127, 137, 148, 155, 162, 180, 199, 201, 214, 223, 238, 252, 255, 269, 277, 282, 292, 307, 312, 333, 338, 366, 381, 383, 484, 576, 581, 595, 608, 615, 623, 716, 718, 725, 927, 927, 948, 1228, 1242, 1252, 1306, 1344, 1346], "q = (0, 0, 1/2)": [34, 74, 82, 89, 98, 98, 101, 113, 115, 130, 131, 138, 142, 160, 170, 172, 183, 199, 207, 231, 243, 259, 269, 274, 289, 296, 302, 306, 317, 322, 341, 351, 361, 379, 427, 477, 579, 581, 584, 607, 609, 610, 734, 736, 760, 922, 926, 940, 1214, 1227, 1242, 1244, 1270, 1282], "q = (1, 0, 0) ≡ (0, 1, 0)": [41, 44, 57, 57, 61, 74, 80, 89, 97, 103, 120, 124, 131, 137, 161, 164, 193, 198, 205, 218, 225, 236, 250, 253, 260, 270, 285, 298, 310, 312, 323, 350, 359, 379, 405, 466, 575, 582, 598, 600, 611, 628, 717, 720, 725, 925, 930, 947, 1234, 1249, 1249, 1306, 1327, 1343], "q = (1, 0, 1/2) ≡ (0, 1, 1/2)": [50, 72, 78, 85, 88, 95, 103, 108, 113, 124, 129, 132, 143, 150, 183, 184, 187, 201, 209, 242, 255, 260, 263, 279, 285, 292, 293, 315, 319, 322, 323, 338, 370, 389, 425, 475, 580, 582, 584, 602, 607, 615, 735, 736, 760, 922, 926, 940, 1210, 1232, 1236, 1245, 1271, 1285]}, "dispersion_cm-1": {"(ζ, 0, 0)": {"ζ = 0": [0, 0, 0, 11, 68, 74, 84, 85, 100, 104, 124, 125, 133, 139, 175, 180, 192, 198, 208, 210, 224, 236, 239, 256, 263, 275, 279, 304, 307, 314, 319, 342, 366, 380, 381, 490, 578, 585, 591, 605, 615, 622, 716, 718, 725, 925, 930, 947, 1232, 1240, 1267, 1297, 1339, 1345], "ζ = 1/2*": [29, 48, 49, 63, 64, 73, 78, 92, 100, 110, 118, 126, 140, 151, 155, 158, 182, 199, 201, 213, 223, 239, 252, 254, 267, 278, 283, 292, 306, 311, 330, 340, 366, 381, 383, 484, 574, 584, 592, 609, 614, 624, 716, 718, 725, 927, 927, 948, 1230, 1242, 1250, 1305, 1344, 1346], "ζ = 1": [41, 44, 57, 57, 61, 74, 80, 89, 97, 103, 120, 124, 131, 137, 161, 164, 193, 198, 205, 218, 225, 236, 250, 253, 260, 270, 285, 298, 310, 312, 323, 350, 359, 379, 405, 466, 575, 582, 598, 600, 611, 628, 717, 720, 725, 925, 930, 947, 1234, 1249, 1249, 1306, 1327, 1343]}, "(0, ζ, 0)": {"ζ = 0": [0, 0, 0, 11, 67, 74, 83, 85, 100, 105, 123, 126, 129, 139, 178, 181, 192, 207, 208, 217, 228, 230, 246, 251, 257, 275, 299, 300, 304, 311, 316, 344, 359, 380, 408, 465, 579, 584, 593, 602, 615, 621, 718, 719, 725, 925, 929, 947, 1223, 1253, 1266, 1303, 1322, 1343], "ζ = 1/2*": [25, 27, 41, 58, 69, 70, 78, 82, 96, 104, 117, 124, 130, 146, 167, 172, 192, 203, 206, 219, 222, 237, 247, 251, 259, 272, 290, 299, 307, 313, 320, 348, 359, 379, 406, 465, 578, 582, 597, 600, 613, 625, 717, 720, 725, 925, 930, 947, 1228, 1251, 1258, 1305, 1325, 1343], "ζ = 1": [41, 44, 57, 57, 61, 74, 80, 89, 97, 103, 120, 124, 131, 137, 161, 164, 193, 198, 205, 218, 225, 236, 250, 253, 260, 270, 285, 298, 310, 312, 323, 350, 359, 379, 405, 466, 575, 582, 598, 600, 611, 628, 717, 720, 725, 925, 930, 947, 1234, 1249, 1249, 1306, 1327, 1343]}, "(0, 0, ζ)": {"ζ = 0": [0, 0, 0, 11, 71, 74, 83, 85, 100, 104, 124, 125, 136, 139, 175, 184, 194, 198, 210, 215, 217, 236, 236, 256, 274, 275, 288, 304, 305, 314, 319, 327, 348, 381, 430, 465, 578, 584, 591, 605, 615, 621, 716, 722, 742, 925, 929, 947, 1223, 1232, 1267, 1276, 1312, 1339], "ζ = 5/24*": [-41, 42, 50, 65, 90, 90, 97, 106, 110, 124, 127, 138, 139, 158, 166, 173, 190, 195, 208, 225, 230, 238, 259, 265, 272, 275, 296, 300, 305, 314, 330, 337, 346, 383, 449, 456, 578, 582, 588, 607, 613, 616, 724, 730, 747, 925, 926, 944, 1220, 1232, 1252, 1266, 1299, 1314], "ζ = 1/4*": [-40, 46, 57, 72, 91, 95, 98, 110, 115, 126, 129, 141, 142, 156, 163, 173, 194, 195, 210, 230, 230, 238, 262, 266, 275, 279, 299, 301, 303, 315, 334, 342, 346, 383, 446, 460, 578, 581, 587, 607, 612, 615, 727, 732, 749, 925, 925, 943, 1219, 1232, 1248, 1262, 1295, 1306], "ζ = 1/2": [34, 74, 82, 89, 98, 98, 101, 113, 115, 130, 131, 138, 142, 160, 170, 172, 183, 199, 207, 231, 243, 259, 269, 274, 289, 296, 302, 306, 317, 322, 341, 351, 361, 379, 427, 477, 579, 581, 584, 607, 609, 610, 734, 736, 760, 922, 926, 940, 1214, 1227, 1242, 1244, 1270, 1282]}}, "density_of_states": {"bin_width_cm-1": 100, "percent_of_modes": [12, 19, 18, 13, 3, 6, 6, 6, 0, 6, 0, 0, 9, 2], "percent_imaginary": 0.8}, "mean_frequency_cm-1": null, "zero_point_energy_meV_per_atom": null, "vibrational_entropy_J_per_K_mol_atoms": null, "isochoric_heat_capacity_J_per_K_mol_atoms": null}, "ground_state": {"method": "r²SCAN", "program": "our DFT code", "energy_above_hull_meV_per_atom": 5, "magnetic_order": "none"}, "notes_on_the_results": {"notes": ["There are imaginary modes at 1 of the 6 wavevectors that were calculated. The lowest calculated mode is 22i cm⁻¹ at q = (1/2, 1/2, 1/2). It has 47% of its kinetic energy on O, 38% on Cd and 13% on Y. O moves furthest. So the crystal would probably distort at 0 K, unless zero-point motion prevents it. Heat can make such a structure stable, which harmonic phonons can't show. The interpolation between the waves goes down to 42i cm⁻¹, which may be its own error.", "The sums over the modes don't count as values, since they need every mode to be real. With every imaginary mode, which is 0.8% of all, taken as a real one of the same size, the sums over the zone give a mean frequency of 440 cm⁻¹, a zero-point energy of 81.9 meV per atom, and at 298 K an entropy of 21.1 and a heat capacity of 17.5 J/(K·mol of atoms). The lowest gap in the spectrum runs from 370 to 377 cm⁻¹.", "The dispersion's lines are in the reciprocal axes of the conventional cell, and run from Γ up to the wave that doubles the primitive cell. A point with * is interpolated, which is least sure for the lowest branches, and can make a real mode imaginary. At ζ = 0 the longitudinal modes have their shift for that direction. On a superlattice under 10 Å across, a low mode with * can be off by half or more, as one was in our test of HfVGe. A mode with * that lies below the lowest calculated one may be the interpolation's own error. Here the interpolation may well make the lowest modes too soft."]}, "run_times": {"this_property": ["Our DFT code, r²SCAN single point, 59 runs (18 atoms, 80 k-points): 24 to 37 s each on 4 vCPUs (AMD EPYC), summing to 30 min.", "Our DFT code, r²SCAN single point, 195 runs (36 atoms, 40 k-points): 10 to 30 s each on 16 vCPUs (AMD EPYC), summing to 59 min.", "Our DFT code, r²SCAN DFPT permittivity and Born charges with their ground state (18 atoms, 81 k-points, further k-points of its own for the field's response): 41 s on 16 vCPUs (AMD EPYC).", "phonopy, phonon spectrum and thermal properties from given force constants (18 atoms): 9 s on 4 vCPUs (AMD EPYC).", "phonopy, phonon density of states from given force constants (18 atoms): 4 s on 4 vCPUs (AMD EPYC).", "phonopy, phonon dispersion from given force constants (18 atoms): 2 s on 4 vCPUs (AMD EPYC).", "Together these used 18 vCPU-hours."]}}